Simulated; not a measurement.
{"formula": "Ta3V8Al", "space_group": "R3m", "property": "relaxed structure and formation energy", "method": {"name": "r²SCAN", "program": "dft", "known_error": "On alloys and other crystals with few anions or none in our tests, it missed measured formation enthalpies by 0.05 eV per atom and volumes by 1.5% on average. Its competing phases and elements may have used any of our builds. Put on one zero, their energies agreed within 0.13 meV per atom in nine of ten, but about one magnetic run in fifty ended in another state."}, "notes": ["A learned potential took the relaxation's first steps, and DFT finished it. No distortion of lower symmetry was looked for, except any that an order of spins or orbitals brings, so the crystal may be unstable against one.", "The values with spin–orbit coupling rest on a further run, with no atom moved. All the others leave it out.", "The hull is built from a list of measured and predicted phases of these elements, in the same method. Most of those were relaxed by a learned potential and then loosely by DFT, which in a few left the potential's cell as it was.", "In our tests the cohesive energies of 22 transition metals missed by 0.4 eV per atom on average, and a compound carries its elements' errors in proportion.", "The states at the Fermi level are averaged over about 0.1 eV.", "A label such as Ta1 counts that element's sites, in the structure's order.", "The formation energy is relative to bcc Ta, bcc V and fcc Al."], "values": {"formation_energy_eV_per_atom": -0.081, "energy_above_hull_meV_per_atom": 102, "cohesive_energy_eV_per_atom": 5.48, "band_gap_eV": 0.0, "states_at_fermi_level_per_eV_per_atom": 1.04, "unenhanced_sommerfeld_coefficient_mJ_per_K2_per_mol_of_atoms": 2.45, "density_g_per_cm3": 9.17, "volume_Å3_per_atom": 14.76, "magnetic_order": "none", "formation_energy_with_spin_orbit_eV_per_atom": -0.083, "band_gap_with_spin_orbit_eV": 0.0, "states_at_fermi_level_with_spin_orbit_per_eV_per_atom": 1.04, "dimensions_of_bonding": 3, "is_polar": true, "nearest_neighbours_Å": {"V–V": 2.46, "Ta–V": 2.91, "V–Al": 2.92}, "neighbours": {"Ta1": "12 V (3 at 2.91, 6 at 2.92 and 3 at 2.99 Å), 3 Al at 3.05 Å and 1 Ta at 3.09 Å", "Ta2": "12 V (3 at 2.91, 6 at 2.93 and 3 at 2.94 Å) and 4 Ta (3 at 3.05 and 1 at 3.09 Å)", "Ta3": "12 V (9 at 2.92 and 3 at 2.94 Å), 3 Ta at 3.05 Å and 1 Al at 3.14 Å", "V1": "6 V (3 at 2.47 and 3 at 2.57 Å), 3 Ta at 2.91 Å and 3 Al at 2.92 Å [icosahedron]", "V2": "6 V (3 at 2.50 and 3 at 2.52 Å) and 6 Ta (3 at 2.91 and 3 at 2.92 Å) [icosahedron]", "V3": "6 V at 2.46 to 2.51 Å, 5 Ta (2 at 2.92, 2 at 2.93 and 1 at 2.94 Å) and 1 Al at 2.94 Å [icosahedron]", "V4": "6 V at 2.48 to 2.57 Å, 4 Ta (2 at 2.92, 1 at 2.94 and 1 at 2.99 Å) and 2 Al at 2.96 Å [icosahedron]", "Al": "12 V (3 at 2.92, 3 at 2.94 and 6 at 2.96 Å) and 4 Ta (3 at 3.05 and 1 at 3.14 Å)"}, "lowest_mixture_of_other_formulas": [{"formula": "TaV2", "space_group": "P6_3/mmc", "share_of_atoms": 0.679, "formation_energy_eV_per_atom": -0.136, "structure_is_by_analogy": true}, {"formula": "V3Al", "space_group": "Fm-3m", "share_of_atoms": 0.286, "formation_energy_eV_per_atom": -0.278, "structure_is_from": "our own calculations"}, {"formula": "Ta2Al", "space_group": "P4_2/mnm", "share_of_atoms": 0.036, "formation_energy_eV_per_atom": -0.302, "structure_is_from": "the Materials Project"}], "energy_above_that_mixture_meV_per_atom": 102}, "structure": {"cell": {"a": 4.971, "c": 24.821}, "sites": [["Ta", "3a", 0, 0, 0], ["Ta", "3a", 0, 0, 0.1244], ["Ta", "3a", 0, 0, 0.4992], ["V", "3a", 0, 0, 0.3138], ["V", "3a", 0, 0, 0.8109], ["V", "9b", 0.1651, 0.8349, 0.3953], ["V", "9b", 0.1666, 0.8334, 0.8945], ["Al", "3a", 0, 0, 0.6256]], "relaxed_in": "r²SCAN", "before_relaxation": {"source": "a calculated one from the Alexandria database", "space_group": "R3m", "cell": {"a": 4.993, "c": 24.979}, "sites": [["Ta", "3a", 0, 0, 0], ["Ta", "3a", 0, 0, 0.1243], ["Ta", "3a", 0, 0, 0.4992], ["V", "3a", 0, 0, 0.3135], ["V", "3a", 0, 0, 0.811], ["V", "9b", 0.1655, 0.8345, 0.3953], ["V", "9b", 0.1666, 0.8334, 0.8946], ["Al", "3a", 0, 0, 0.6255]]}}, "notes_on_the_results": {"notes": ["The TaV₂ in the mixture lies 15 meV per atom below a measured form, which is in space group Fd-3m (COD 1527465).", "Another structure of this formula, one built by analogy with a form of Ta₃Mn₈Al, in space group P3m1, lies 9 meV per atom above the crystal.", "No lower state came from starting with parallel or opposed spins."]}, "run_times": {"relaxation_and_ground_state": ["The learned potential PET-OMat, first guess at the structure, which DFT may not use (12 atoms): 7 s on 4 vCPUs (Intel Xeon).", "r²SCAN single point, 11 runs (12 atoms): from 18 s (196 k-points, light settings) to 57 s (196 k-points, spin-polarised, light settings) on 4 vCPUs (Intel Xeon), summing to 7.7 min.", "r²SCAN single point, 5 runs (spin-polarised, light settings): from 17 s (12 atoms, 196 k-points) to 61 s (24 atoms, 128 k-points) on 16 vCPUs, summing to 3.1 min.", "r²SCAN relaxation (12 atoms, 256 k-points, 6 steps): 20 s on 16 vCPUs (Intel Xeon).", "r²SCAN single point with band energies (12 atoms, 256 k-points, bands at 150 k-points): 30 s on 16 vCPUs (Intel Xeon).", "r²SCAN single point with density of states (12 atoms, 108 k-points, 864-point k-mesh for the density of states): 19 s on 16 vCPUs (Intel Xeon).", "r²SCAN+SOC single point with density of states (12 atoms, 108 k-points, 864-point k-mesh for the density of states): 51 s on 16 vCPUs (Intel Xeon).", "Together these used 1.9 vCPU-hours."]}}